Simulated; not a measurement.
{"formula": "Tl2US2Br4", "space_group": "C2/m", "property": "band gap", "method": {"name": "HSE06, without phonons or spin–orbit coupling, but for the values that name the coupling", "program": "dft", "known_error": "In our three tests on gaps that end in an empty f level, HSE06 without spin–orbit coupling lay 0 to 1.1 eV above the measured optical gap."}, "notes": ["HSE06's band edges were sought on its k-mesh, at points where the ground state's bands lie at or near their edges, and where its own levels pointed to a narrower gap. So a place that symmetry doesn't fix is usually taken from those bands, and is only rough.", "The change that spin–orbit coupling makes to the gap is from HSE06 made self-consistent with it.", "In our tests on five halides of Tl or Pb, HSE06's gap with the coupling was 0.4 to 1.0 eV narrower than the measured one.", "Coordinates of k are in the reciprocal axes of the conventional cell."], "structure": {"cell": {"a": 12.373, "b": 7.365, "c": 7.64, "beta": 127.49}, "sites": [["Tl", "4i", 0.2435, 0, 0.7699], ["U", "2a", 0, 0, 0], ["S", "4i", 0.2354, 0, 0.1721], ["Br", "8j", 0.0379, 0.2574, 0.2926]], "relaxed_in": "r²SCAN+rVV10", "starting_structure": "a calculated one from the Alexandria database"}, "values": {"band_gap_eV": 2.46, "gap_type": "indirect", "valence_top_at": "Γ", "conduction_bottom_at": "zone-boundary point k = (0.5, 0.5, 0)", "least_direct_gap_eV": 2.57, "least_direct_gap_at": "near k = (0, 0.4, 0)", "band_gap_with_spin_orbit_eV": 2.14, "least_direct_gap_with_spin_orbit_eV": 2.27}, "ground_state": {"method": "r²SCAN+rVV10", "program": "dft", "energy_above_hull_meV_per_atom": 129, "band_gap_eV": 1.25, "band_gap_with_spin_orbit_eV": 1.0, "magnetic_order": "none"}, "run_times": {"this_property": ["HSE06 single point with band energies, 2 runs (9 atoms): 47 s (16 k-points, bands at 4 k-points) and 2.3 min (60 k-points, bands at 6 k-points) on 16 vCPUs (Intel Xeon).", "HSE06+SOC single point with band energies (9 atoms, 16 k-points, bands at 4 k-points): 9.7 min on 16 vCPUs (Intel Xeon).", "Together these used 3.4 vCPU-hours."]}}